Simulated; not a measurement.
{"formula": "In3AlF6", "space_group": "Fm-3m", "property": "electric field gradients and quadrupole couplings", "method": {"name": "r²SCAN", "program": "dft", "known_error": "In our tests on 74 crystals, 83 quadrupole couplings of various elements lay typically 10% from the measured ones, and within 25% four times in five, though small ones can be far off."}, "notes": ["The gradients are for atoms at rest. Vzz is the tensor's principal value of largest size. A site's number counts its element's sites in the structure's order.", "Spin–orbit coupling is left out, which can move the gradients at and beside In. In our tests it moved some heavy elements' by next to nothing, and Bi's in Bi₂Se₃ by over half.", "The remaining notes are on the crystal's structure and ground state.", "The gap of a halide in r²SCAN is typically 25 to 35% too narrow, by our tests."], "structure": {"cell": {"a": 8.784}, "sites": [["In", "4a", 0, 0, 0], ["In", "8c", 0.25, 0.25, 0.25], ["Al", "4b", 0.5, 0.5, 0.5], ["F", "24e", 0.2937, 0, 0]], "relaxed_in": "r²SCAN", "starting_structure": "a calculated one from the Alexandria database"}, "values": {"sites": {"In1": {"Vzz_1e21_V_per_m2": 0.0}, "In2": {"Vzz_1e21_V_per_m2": 0.0}, "Al": {"Vzz_1e21_V_per_m2": 0.0}, "F": {"Vzz_1e21_V_per_m2": 5.52, "asymmetry": 0.0, "Vzz_axis": "along ⟨100⟩ (towards a neighbouring Al)"}}}, "ground_state": {"method": "r²SCAN", "program": "dft", "energy_above_hull_meV_per_atom": 113, "magnetic_order": "none"}, "notes_on_the_results": {"notes": ["Among the atoms of F, Vzz lies along 3 different directions.", "By Löwdin's projections, F's p orbital along the axis of Vzz holds 1.83 electrons, and the two across it 1.91 each on average. These counts move charge from anions to cations, so they compare only between sites with like neighbours, and to about 0.03 electron. In our tests an imbalance of under 0.2 electron followed the gradient poorly."]}, "run_times": {"this_property": ["r²SCAN single point with electric field gradients (10 atoms, 6×6×6 k-mesh): 6 s on 4 vCPUs (Intel Xeon).", "r²SCAN single point (10 atoms, 6×6×6 k-mesh): 7 s on 4 vCPUs (Intel Xeon).", "Together these used 52 vCPU-seconds."]}}